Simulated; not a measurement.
{"material": "amorphous SiO₂/largely crystalline HfO₂ with an oxide layer of 50% Nd and 50% Sc, at 3.6×10¹⁴ cations/cm²", "family": "thinner and thicker dipole layers between amorphous silica and largely crystalline hafnia", "design": {"dopant": "Sc", "codopant": "Nd", "share": 50, "cations": 4}, "added_cations_1e14_per_cm2": {"Nd": 1.81, "Sc": 1.81}, "method": "Learned potentials made this structure. NEP89 quenched the two films, and PET-MAD relaxed them, and then, with every mass set to 25 u, melted the middle of the stack at 5000 K, held it at 3200 K for 4.5 ps, cooled it to 1400 K in 9 ps and then to 100 K, and relaxed it. r²SCAN in our DFT code at 500 eV (PAW, Γ point, dipole correction) then relaxed it for up to 12 steps, towards 0.12 eV/Å. Atoms tagged 0 stayed where the potentials put them, and those tagged 2 moved as one body. The undoped stacks' and crystalline oxides' values were calculated beforehand in our DFT code, with the same PAW files. A threshold shift is the vacuum step of a blank, which is the same stack with a layer of HfO₂, less this stack's. The learned potential is poor for open 4f shells, so it melted La in place of Nd, and only the DFT relaxation tells the two apart. There Nd is trivalent, with its 4f electrons held in the core, so their levels are left out of the gap. The blank's layer has as many cations as this one. What HSE06 adds to the blank is taken from a blank with eight. No cell was tested for whether bonds still join the silica to the hafnia.", "check_against_measurements": "At this dose the method failed its check. With La, Al and Y, mean shifts from the blank were 0.165 V off, where predicting no shift gives 0.166, though the three came out in the measured order. From the stack with no layer, which wasn't the check's zero, they were 0.05 V off. The measured values were interpolated or scaled from other doses, and the other elements and quantities are unchecked at this one. No measured shift was compared for Nd. Measured with Sc alone, in other stacks: −0.05 V for a whole film of its oxide, with fixed charge taken out (Adachi et al., ECS Transactions 11(4), 157, 2007).", "limits": "There is no silicon channel, gate metal or fixed charge, and the layer was put at the interface by hand. The potentials have no explicit long-range electrostatics. PET-MAD's energies favour large dipoles more than r²SCAN's do, so it probably exaggerates differences between layers. The slab's free faces can set its gap. The melt's height is fixed by an assumed volume for each oxide, which the added thickness mostly repeats.", "note": "This is one small glass. Its step scatters from glass to glass by 0.6 to 1.2 V, depending on the layer, so only the mean of many is a prediction. A state's shares are as our DFT code divides it among the atoms, and another division would give other shares.", "caution": "Some of these results are doubtful; see the notes after them.", "zero_of_the_shifts": "The blank only adds HfO₂ to HfO₂, which should shift nothing, yet its vacuum step lies 0.21 ± 0.05 V from that of the stack with no layer, for an unknown cause. So the zero of these shifts is unsure by about that much, and those from the blank were mostly more negative than the measured ones.", "threshold_shift_of_all_cells_V": {"mean": -0.239, "standard_error": 0.07, "cells": 127, "mean_from_the_stack_with_no_layer": -0.028}, "r2SCAN": {"vacuum_step_hafnia_less_silica_eV": -0.801, "slab_gap_eV": 4.554, "highest_filled_state_shares": {"O": 0.95, "Si": 0.01, "Hf": 0.03, "Sc": 0.01, "Nd": 0.0}, "lowest_empty_state_shares": {"O": 0.39, "Si": 0.0, "Hf": 0.57, "Sc": 0.04, "Nd": 0.0}, "threshold_shift_V": 0.116, "largest_force_left_eV_per_angstrom": 0.061, "dopants": {"Nd": {"effective_coordination_number": 4.31, "oxygen_bond_angstrom": 2.294, "share_of_its_oxygens_on_Si": 0.43, "share_of_its_oxygens_on_Hf": 0.57}, "Sc": {"effective_coordination_number": 4.22, "oxygen_bond_angstrom": 2.013, "share_of_its_oxygens_on_Si": 0.78, "share_of_its_oxygens_on_Hf": 0.44}}, "Si_O_Si_bridges": 44, "oxygens_on_one_Si": 9, "O_O_bonds": 0}, "structure_from_the_learned_potentials": {"cell_angstrom": [10.5, 10.5, 28.0], "elements": "O O O Si O Si Si Si O O O O O O Si O Si Si O O O O O O Si O Si O O Si Si Si O Si O O O Si Si O O O O O O O O Si O O O Si O Si O O O O O O Si O Si O Si O Si O Si O Si O O O O O O O Hf O O O O O O Hf Hf Hf O Hf O Hf O O Hf O O O O O O O O O O Hf O O Hf O O O O Hf O Hf Hf O O O O Hf O Hf O O Hf O O O Hf Hf O O Hf Hf Hf Hf O Hf Hf O O Hf O O O O O Sc Nd Nd Sc O", "tags": "1010001111111110011110001100010101011111001110111010111000000010011100001121121121221222111112221212112112221122111122222121122111112122222122211111111111", "positions_angstrom": [[4.953, 5.761, 10.74], [4.009, 0.845, 5.942], [6.91, 1.424, 13.655], [4.506, 9.771, 6.057], [3.148, 3.468, 6.409], [2.521, 4.906, 7.006], [3.695, 5.034, 9.952], [8.384, 3.028, 9.247], [5.084, 1.353, 11.019], [0.855, 7.711, 10.222], [1.878, 4.766, 13.711], [9.119, 0.582, 14.896], [2.446, 5.636, 10.786], [9.909, 5.027, 14.54], [4.212, 9.609, 14.349], [4.399, 2.02, 8.302], [7.486, 9.611, 6.248], [5.142, 2.387, 9.725], [0.077, 3.136, 12.896], [2.96, 10.341, 10.821], [8.882, 7.248, 12.768], [7.993, 0.663, 6.107], [10.472, 0.589, 6.492], [8.596, 8.468, 5.834], [4.522, 9.944, 11.149], [6.836, 7.552, 11.38], [9.773, 7.464, 6.39], [3.448, 8.718, 5.346], [9.188, 4.302, 8.519], [1.886, 0.516, 11.845], [3.411, 1.947, 7.004], [8.194, 8.338, 11.828], [0.634, 7.739, 5.5], [0.34, 4.696, 13.236], [2.069, 1.305, 7.663], [4.782, 10.048, 12.822], [1.863, 7.39, 12.682], [8.228, 0.53, 13.519], [1.288, 6.631, 11.336], [9.107, 3.028, 10.685], [2.666, 6.396, 6.298], [0.243, 10.16, 8.887], [9.011, 8.726, 10.426], [0.161, 5.59, 11.886], [0.226, 8.117, 14.685], [9.349, 5.873, 6.317], [5.716, 9.831, 9.979], [1.325, 8.664, 13.618], [9.158, 1.052, 12.314], [8.902, 1.745, 8.385], [4.116, 3.528, 10.286], [9.834, 4.478, 7.031], [6.721, 2.923, 9.424], [10.046, 2.186, 11.685], [0.866, 1.501, 11.037], [1.863, 9.152, 7.186], [10.144, 7.732, 7.967], [6.03, 9.548, 5.475], [9.42, 3.087, 6.226], [0.948, 4.583, 7.18], [9.185, 1.55, 6.785], [3.348, 5.159, 8.363], [5.466, 7.286, 10.603], [7.209, 9.273, 7.811], [2.166, 7.961, 6.072], [8.693, 2.704, 16.858], [10.276, 8.619, 9.373], [7.842, 9.554, 12.86], [1.078, 0.036, 7.547], [4.611, 9.432, 7.655], [5.838, 8.989, 8.609], [5.655, 7.423, 8.998], [2.711, 1.347, 12.953], [5.895, 2.633, 17.055], [1.761, 4.379, 22.602], [8.642, 9.429, 16.922], [8.643, 6.405, 16.629], [4.2, 0.87, 22.652], [9.619, 0.78, 16.813], [8.447, 4.503, 18.549], [1.796, 2.632, 20.645], [3.4, 2.514, 16.885], [1.76, 0.879, 22.598], [7.012, 7.873, 22.603], [0.665, 0.948, 18.942], [5.637, 4.373, 21.129], [0.389, 4.375, 21.126], [8.306, 6.122, 22.226], [0.565, 4.26, 18.898], [7.331, 2.649, 18.465], [6.004, 9.708, 17.039], [1.93, 6.025, 18.57], [5.839, 6.096, 16.987], [4.202, 4.372, 22.653], [5.637, 0.871, 21.13], [9.45, 0.875, 22.654], [4.441, 0.554, 15.099], [1.798, 9.623, 20.644], [0.943, 9.85, 12.564], [9.453, 4.374, 22.652], [3.137, 4.363, 18.622], [0.818, 7.931, 18.988], [9.769, 2.626, 20.836], [8.424, 0.868, 18.52], [0.612, 6.139, 17.067], [8.304, 9.622, 22.228], [9.774, 9.627, 20.839], [4.521, 2.622, 20.839], [7.334, 9.614, 18.532], [3.633, 5.11, 15.801], [7.047, 6.124, 20.643], [9.772, 6.124, 20.833], [3.363, 7.188, 18.077], [4.658, 4.286, 17.281], [5.955, 7.899, 18.915], [9.876, 4.377, 17.116], [8.303, 2.624, 22.229], [4.522, 9.621, 20.836], [7.048, 9.618, 20.645], [7.012, 4.376, 22.599], [1.762, 7.872, 22.596], [4.655, 0.832, 17.31], [1.798, 6.12, 20.64], [9.966, 7.949, 17.406], [0.722, 2.709, 16.752], [4.522, 6.121, 20.836], [0.386, 0.877, 21.129], [3.486, 9.575, 17.225], [5.931, 0.875, 18.991], [5.948, 4.412, 18.991], [1.953, 9.808, 18.529], [1.949, 2.588, 18.459], [9.454, 7.872, 22.649], [8.538, 7.811, 18.845], [0.389, 7.873, 21.124], [5.64, 7.871, 21.129], [3.053, 6.121, 22.225], [3.052, 2.623, 22.228], [4.202, 7.871, 22.653], [7.255, 6.171, 18.468], [3.054, 9.62, 22.227], [7.046, 2.622, 20.646], [7.009, 0.872, 22.599], [4.857, 7.986, 17.051], [0.61, 9.734, 17.043], [4.857, 8.222, 14.951], [2.632, 9.224, 14.372], [4.427, 3.489, 13.714], [4.31, 8.235, 11.209], [5.08, 1.708, 13.151], [3.963, 5.729, 13.735], [2.392, 2.715, 14.761], [9.19, 6.865, 14.597], [3.191, 0.956, 18.799]]}, "structure_after_r2SCAN": {"cell_angstrom": [10.5, 10.5, 28.0], "elements": "O O O Si O Si Si Si O O O O O O Si O Si Si O O O O O O Si O Si O O Si Si Si O Si O O O Si Si O O O O O O O O Si O O O Si O Si O O O O O O Si O Si O Si O Si O Si O Si O O O O O O O Hf O O O O O O Hf Hf Hf O Hf O Hf O O Hf O O O O O O O O O O Hf O O Hf O O O O Hf O Hf Hf O O O O Hf O Hf O O Hf O O O Hf Hf O O Hf Hf Hf Hf O Hf Hf O O Hf O O O O O Sc Nd Nd Sc O", "tags": "1010001111111110011110001100010101011111001110111010111000000010011100001121121121221222111112221212112112221122111122222121122111112122222122211111111111", "positions_angstrom": [[4.944, 5.833, 10.783], [4.009, 0.845, 5.942], [7.178, 1.539, 13.436], [4.506, 9.771, 6.057], [3.148, 3.468, 6.409], [2.521, 4.906, 7.006], [3.718, 5.084, 9.94], [8.392, 3.046, 9.226], [5.195, 1.409, 10.884], [0.793, 7.732, 10.223], [2.042, 4.677, 13.508], [9.483, 0.815, 14.558], [2.467, 5.704, 10.736], [10.158, 5.073, 14.454], [4.378, 9.787, 14.132], [4.399, 2.02, 8.302], [7.486, 9.611, 6.248], [5.187, 2.467, 9.65], [0.093, 3.07, 12.824], [3.058, 10.458, 10.585], [9.053, 7.286, 12.516], [7.993, 0.663, 6.107], [10.472, 0.589, 6.492], [8.596, 8.468, 5.834], [4.586, 10.057, 11.02], [6.812, 7.619, 11.431], [9.773, 7.464, 6.39], [3.448, 8.718, 5.346], [9.188, 4.302, 8.519], [2.0, 0.631, 11.627], [3.411, 1.947, 7.004], [8.218, 8.397, 11.747], [0.634, 7.739, 5.5], [0.486, 4.6, 13.128], [2.069, 1.305, 7.663], [4.944, 10.192, 12.629], [1.89, 7.415, 12.629], [8.459, 0.588, 13.317], [1.278, 6.652, 11.299], [9.1, 3.08, 10.666], [2.666, 6.396, 6.298], [0.243, 10.16, 8.887], [8.924, 8.79, 10.304], [0.225, 5.532, 11.827], [0.367, 8.331, 14.554], [9.349, 5.873, 6.317], [5.828, 9.849, 9.949], [1.479, 8.808, 13.455], [9.292, 0.92, 11.97], [8.902, 1.745, 8.385], [4.176, 3.592, 10.258], [9.834, 4.478, 7.031], [6.737, 3.022, 9.336], [10.123, 2.187, 11.532], [0.985, 1.642, 10.839], [1.863, 9.152, 7.186], [10.144, 7.732, 7.967], [6.03, 9.548, 5.475], [9.42, 3.087, 6.226], [0.948, 4.583, 7.18], [9.185, 1.55, 6.785], [3.348, 5.159, 8.363], [5.466, 7.357, 10.612], [7.209, 9.273, 7.811], [2.166, 7.961, 6.072], [9.123, 3.003, 16.45], [10.242, 8.64, 9.348], [7.98, 9.559, 12.871], [1.078, 0.036, 7.547], [4.611, 9.432, 7.655], [5.838, 8.989, 8.609], [5.655, 7.423, 8.998], [2.849, 1.418, 12.729], [6.336, 2.937, 16.639], [2.255, 4.708, 22.181], [9.11, 9.766, 16.551], [9.017, 6.722, 16.29], [4.694, 1.199, 22.231], [10.064, 1.11, 16.454], [8.913, 4.805, 18.144], [2.29, 2.962, 20.224], [3.859, 2.82, 16.533], [2.254, 1.208, 22.177], [7.507, 8.203, 22.182], [1.122, 1.272, 18.538], [6.132, 4.703, 20.708], [0.884, 4.705, 20.705], [8.8, 6.452, 21.805], [1.047, 4.559, 18.476], [7.778, 2.972, 18.046], [6.454, 10.01, 16.622], [2.38, 6.321, 18.138], [6.311, 6.391, 16.589], [4.697, 4.701, 22.232], [6.132, 1.201, 20.708], [9.945, 1.204, 22.233], [4.615, 0.784, 14.798], [2.292, 9.953, 20.223], [1.1, 9.927, 12.342], [9.948, 4.703, 22.231], [3.606, 4.666, 18.26], [1.299, 8.262, 18.529], [10.263, 2.956, 20.415], [8.879, 1.195, 18.137], [1.034, 6.43, 16.646], [8.798, 9.951, 21.807], [10.268, 9.956, 20.418], [5.015, 2.951, 20.418], [7.807, 9.918, 18.115], [3.961, 5.496, 15.551], [7.542, 6.454, 20.222], [10.266, 6.454, 20.412], [3.855, 7.446, 17.74], [5.105, 4.605, 16.904], [6.441, 8.216, 18.516], [10.329, 4.644, 16.707], [8.797, 2.953, 21.808], [5.017, 9.95, 20.415], [7.543, 9.948, 20.224], [7.506, 4.705, 22.178], [2.256, 8.202, 22.175], [5.105, 1.126, 16.968], [2.293, 6.45, 20.219], [10.454, 8.292, 16.927], [1.158, 2.949, 16.352], [5.017, 6.451, 20.415], [0.881, 1.207, 20.708], [3.952, 9.844, 16.903], [6.402, 1.197, 18.583], [6.414, 4.721, 18.576], [2.392, 10.125, 18.127], [2.423, 2.904, 18.083], [9.948, 8.202, 22.228], [9.028, 8.131, 18.417], [0.884, 8.202, 20.703], [6.135, 8.201, 20.708], [3.548, 6.45, 21.804], [3.547, 2.953, 21.806], [4.697, 8.2, 22.232], [7.749, 6.492, 18.064], [3.548, 9.95, 21.806], [7.54, 2.952, 20.225], [7.504, 1.202, 22.178], [5.313, 8.248, 16.705], [1.096, 10.097, 16.594], [5.112, 8.44, 14.651], [2.812, 9.35, 14.168], [4.668, 3.63, 13.486], [4.3, 8.334, 11.143], [5.35, 1.845, 12.952], [4.026, 5.828, 13.434], [2.746, 2.742, 14.528], [9.431, 6.939, 14.343], [3.654, 1.263, 18.431]]}, "notes_on_the_results": {"known_limit": "Where our DFT code holds a lanthanide's 4f shell in the core, it uses pslibrary's PAW files with an added f projector. That projector was set by agreement with VASP, so a repeat in VASP isn't wholly independent. "}, "run_times": ["melt and quench of 2 cells with the learned potential PET-MAD, 64 runs (154 atoms): 2,997 to 4,966 s each on 4 vCPUs (AMD EPYC, Intel Xeon).", "r²SCAN relaxation in our DFT code, 128 runs (154 atoms): 98 to 805 s each on 16 vCPUs (AMD EPYC, Intel Xeon).", "HSE06 single point in our DFT code, 4 runs (154 atoms): 372 to 585 s each on 16 vCPUs (AMD EPYC)."]}